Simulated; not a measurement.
{"formula": "SrZn2As2", "space_group": "P-3m1", "property": "Seebeck coefficient against doping and temperature", "of": {"carriers": "electrons"}, "method": {"name": "Boltzmann equation at a constant relaxation time, on HSE06's bands with spin–orbit coupling, as our own script fitted them to its levels and r²SCAN's", "program": "The DFT code and BoltzTraP2 26.3.1", "known_error": "In our tests on 16 doped crystals with gaps under 1 eV in r²SCAN, it missed 66 measured coefficients by 20 μV/K in the median, and nine in ten by under 70."}, "notes": ["BoltzTraP2 interpolated the bands from 271 k-points that symmetry leaves distinct, and misses further points near the edges by about 2 meV.", "Each mass is that of one parabolic band with as many electrons and the same conductivity or Seebeck coefficient.", "While one sign of carrier conducts, the coefficient depends on how the relaxation time changes with energy, and not on its length. The second set of values has scattering in proportion to the density of states, which in doped crystals missed measurements by more, nearly always falling short, and sometimes had the wrong sign.", "Doping only moves the Fermi level in the static crystal's bands, which is crude at 10²¹ per cm³. Phonon drag and polarons are left out, and whether the crystal can be so doped or so heated isn't calculated."], "caution": "Some of these results are doubtful; see the notes after them.", "values": {"net_doping_per_cm3": [1e+18, 1e+19, 1e+20, 1e+21], "seebeck_coefficient_microvolt_per_K": {"300 K": [-407, -214, -81, -33], "600 K": [-514, -320, -160, -65], "900 K": [-591, -398, -221, -93]}, "seebeck_coefficient_with_scattering_by_density_of_states_microvolt_per_K": {"300 K": [-368, -179, -3, -10], "600 K": [-441, -244, -63, -21], "900 K": [-492, -299, -116, -34]}, "seebeck_coefficient_by_axis_microvolt_per_K": {"a": {"300 K": [-407, -214, -80, -33], "600 K": [-512, -318, -158, -65], "900 K": [-590, -396, -219, -93]}, "c": {"300 K": [-420, -249, -212, -32], "600 K": [-659, -464, -262, -61], "900 K": [-653, -495, -290, -91]}}, "conductivity_over_relaxation_time_1e18_per_ohm_m_s": {"300 K": [0.16, 1.6, 14, 91], "600 K": [0.14, 1.4, 13, 88], "900 K": [0.12, 1.2, 11, 85]}, "conductivity_over_relaxation_time_by_axis_1e18_per_ohm_m_s": {"a": {"300 K": [0.24, 2.4, 20, 130], "600 K": [0.21, 2.1, 18, 130], "900 K": [0.18, 1.8, 17, 120]}, "c": {"300 K": [0.0025, 0.024, 0.55, 12], "600 K": [0.0051, 0.053, 0.81, 11], "900 K": [0.0081, 0.08, 0.94, 10]}}, "undoped_seebeck_coefficient_microvolt_per_K": {"600 K": -359, "900 K": -266}, "undoped_seebeck_coefficient_with_scattering_by_density_of_states_microvolt_per_K": {"600 K": -120, "900 K": -114}, "undoped_seebeck_coefficient_by_axis_microvolt_per_K": {"a": {"600 K": -479, "900 K": -365}, "c": {"600 K": 905, "900 K": 587}}, "undoped_conductivity_over_relaxation_time_1e18_per_ohm_m_s": {"600 K": 0.0002, "900 K": 0.012}, "undoped_conductivity_over_relaxation_time_by_axis_1e18_per_ohm_m_s": {"a": {"600 K": 0.00027, "900 K": 0.016}, "c": {"600 K": 5.2e-05, "900 K": 0.0036}}, "undoped_carriers_of_each_sign_per_cm3": {"600 K": 920000000000000.0, "900 K": 6.2e+16}, "fermi_level_above_the_conduction_band_bottom_eV": {"300 K": [-0.06, 0.01, 0.14, 0.39], "600 K": [-0.18, -0.05, 0.1, 0.38], "900 K": [-0.33, -0.15, 0.05, 0.36]}, "conductivity_mass_in_electron_masses": {"300 K": [0.18, 0.18, 0.2, 0.31], "600 K": [0.2, 0.2, 0.22, 0.32], "900 K": [0.23, 0.23, 0.25, 0.33]}, "seebeck_mass_in_electron_masses": {"300 K": [0.51, 0.5, 0.61, 1.1], "600 K": [0.59, 0.6, 0.72, 1.1], "900 K": [0.73, 0.74, 0.82, 1.1]}, "highest_power_factor_over_relaxation_time_1e10_W_per_m_K2_s": {"300 K": 13, "600 K": 42, "900 K": 77}, "doping_at_that_power_factor_per_cm3": {"300 K": 3e+20, "600 K": 4e+20, "900 K": 6e+20}, "seebeck_coefficient_at_that_power_factor_microvolt_per_K": {"300 K": -60, "600 K": -97, "900 K": -121}, "with_a_coefficient_of_at_least_100_microvolt_per_K": {"highest_power_factor_over_relaxation_time_1e10_W_per_m_K2_s": {"300 K": 8.1, "600 K": 41}, "doping_at_that_power_factor_per_cm3": {"300 K": 3e+19, "600 K": 4e+20}, "seebeck_coefficient_at_that_power_factor_microvolt_per_K": {"300 K": -141, "600 K": -100}}, "gap_of_these_bands_eV": 1.05}, "structure": {"cell": {"a": 4.214, "c": 7.271}, "sites": [["Sr", "1a", 0, 0, 0], ["Zn", "2d", "1/3", "2/3", 0.3713], ["As", "2d", "1/3", "2/3", 0.7278]], "relaxed_in": "r²SCAN", "starting_structure": "a calculated one from the Materials Project"}, "ground_state": {"method": "r²SCAN", "program": "dft", "energy_above_hull_meV_per_atom": 0, "magnetic_order": "none"}, "notes_on_the_results": {"notes": ["The bands are r²SCAN's, corrected by a fit to HSE06's own levels at 45 k-points. Near the edges the fit misses a point that is left out of it by about 2 meV, on average.", "The bands have a gap of 1.05 eV, against a gap of 0.63 eV in r²SCAN with spin–orbit coupling.", "Within 0.3 eV of their bottom, the conduction bands have minima at Γ (one valley) and at M (3 valleys, 0.14 eV higher). Valleys with a barrier of under 15 meV between them count as one.", "The undoped values hang on the gap, and the coefficient above all on the assumption that electrons and holes have the same relaxation time. At 600 and 900 K they hold only for a perfect crystal, since a real one's defects can outnumber so few carriers. At 300 K the gap is too wide for the sums to give them.", "The values without an axis are for grains of all orientations side by side. It can conduct under 5% as well along c as it does at best, so the coefficient there is of little use, and a few carriers of the other sign can set it.", "The highest power factor is sought among the dopings of 10¹⁷ to 10²¹ per cm³ that give the coefficient the carriers' own sign, and leave the Fermi level within 0.5 eV of the gap. At 300 and 600 K its coefficient is under 100 μV/K in size, so the carriers' own conduction of heat would leave a poor thermoelectric.", "The remaining notes are on the crystal's structure and ground state.", "Learned potentials relaxed some other structures of this formula and put them higher, and DFT didn't calculate them, so one may still be lower.", "At its size, the gap in r²SCAN is typically 20 to 40% too narrow, by our tests, and can be under half the real one."]}, "run_times": {"this_property": ["r²SCAN+SOC single point with band energies, 4 runs (5 atoms, 196 k-points): from 8 s (bands at 44 k-points) to 18 s (bands at 60 k-points) on 16 vCPUs, summing to 49 s.", "r²SCAN+SOC single point with band energies, 3 runs (5 atoms, 196 k-points): from 15 s (bands at 12 k-points) to 21 s (bands at 31 k-points) on 4 vCPUs (AMD EPYC), summing to 51 s.", "Gaussian-process model of a hybrid's correction to the bands, 3 runs: 1 to 2 s each on 4 vCPUs (Intel Xeon), summing to 5 s.", "HSE06+SOC single point with band energies, 2 runs (5 atoms, 75 k-points, light settings): 57 s (bands at 15 k-points) and 59 s (bands at 18 k-points) on 16 vCPUs (AMD EPYC).", "BoltzTraP2, band interpolation and Boltzmann transport (5 atoms, 6 bands, 271 irreducible k-points): 20 s on 4 vCPUs (Intel Xeon).", "BoltzTraP2, band interpolation and search for valleys (5 atoms, 6 bands, 271 irreducible k-points): 17 s on 4 vCPUs (Intel Xeon).", "Together these used 50 vCPU-minutes."]}}